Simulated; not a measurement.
{"formula": "Sc4SiPTe2", "space_group": "P2/m", "property": "relaxed structure and formation energy", "method": {"name": "r²SCAN", "program": "dft", "known_error": "On compounds other than oxides and halides in our tests, it missed measured formation enthalpies by 0.06 eV per atom and volumes by 1.6% on average. Its competing phases and elements may have used any of our builds. Put on one zero, their energies agreed within 0.13 meV per atom in nine of ten, but about one magnetic run in fifty ended in another state."}, "notes": ["A learned potential took the relaxation's first steps, and DFT finished it. No distortion of lower symmetry was looked for, except any that an order of spins or orbitals brings, so the crystal may be unstable against one.", "The values with spin–orbit coupling rest on a further run, with no atom moved. All the others leave it out.", "The hull is built from a list of measured and predicted phases of these elements, in the same method. Most of those were relaxed by a learned potential and then loosely by DFT, which in a few left the potential's cell as it was.", "In our tests the cohesive energies of 22 transition metals missed by 0.4 eV per atom on average, and a compound carries its elements' errors in proportion.", "The states at the Fermi level are averaged over about 0.1 eV.", "A label such as Sc1 counts that element's sites, in the structure's order.", "The formation energy is relative to hcp Sc (ferromagnetic in r²SCAN, unlike the real metal; the moments lower that metal by about 40 meV per Sc atom), diamond Si, black P (measured enthalpies usually start from red P or else from white P, which lies higher) and trigonal Te.", "Our list of phases has no other structure of this formula, so none was compared."], "structure": {"cell": {"a": 6.852, "b": 3.949, "c": 7.032, "beta": 108.86}, "sites": [["Sc", "2m", 0.2639, 0, 0.79], ["Sc", "2n", 0.2387, 0.5, 0.2137], ["Si", "1a", 0, 0, 0], ["P", "1e", 0.5, 0.5, 0], ["Te", "1f", 0, 0.5, 0.5], ["Te", "1g", 0.5, 0, 0.5]], "relaxed_in": "r²SCAN", "before_relaxation": {"source": "a calculated one from the Alexandria database", "space_group": "P2/m", "cell": {"a": 6.839, "b": 3.94, "c": 7.043, "beta": 108.79}, "sites": [["Sc", "2m", 0.2647, 0, 0.7905], ["Sc", "2n", 0.2393, 0.5, 0.2135], ["Si", "1a", 0, 0, 0], ["P", "1e", 0.5, 0.5, 0], ["Te", "1f", 0, 0.5, 0.5], ["Te", "1g", 0.5, 0, 0.5]]}}, "values": {"formation_energy_eV_per_atom": -1.335, "energy_above_hull_meV_per_atom": 31, "cohesive_energy_eV_per_atom": 4.92, "band_gap_eV": 0.0, "states_at_fermi_level_per_eV_per_atom": 0.33, "unenhanced_sommerfeld_coefficient_mJ_per_K2_per_mol_of_atoms": 0.78, "density_g_per_cm3": 4.56, "volume_Å3_per_atom": 22.51, "magnetic_order": "none", "formation_energy_with_spin_orbit_eV_per_atom": -1.331, "band_gap_with_spin_orbit_eV": 0.0, "states_at_fermi_level_with_spin_orbit_per_eV_per_atom": 0.33, "dimensions_of_bonding": 3, "is_polar": false, "nearest_neighbours_Å": {"Sc–P": 2.67, "Sc–Si": 2.68, "Sc–Te": 2.97}, "neighbours": {"Sc1": "2 P at 2.67 Å, 1 Si at 2.68 Å, 3 Te (1 at 2.98 and 2 at 2.99 Å) and 3 Sc (1 at 3.61 and 2 at 3.62 Å)", "Sc2": "1 P at 2.68 Å, 2 Si at 2.69 Å, 3 Te (2 at 2.97 and 1 at 2.98 Å) and 3 Sc (2 at 3.62 and 1 at 3.66 Å)", "Si": "6 Sc (2 at 2.68 and 4 at 2.69 Å) [octahedron, angles 85 to 95°]", "P": "6 Sc (4 at 2.67 and 2 at 2.68 Å)", "Te1": "6 Sc (2 at 2.98 and 4 at 2.99 Å)", "Te2": "6 Sc (4 at 2.97 and 2 at 2.98 Å)"}, "shortest_distances_of_other_pairs_Å": {"Si–Si": 3.95}, "lowest_mixture_of_other_formulas": [{"formula": "Sc2PTe", "space_group": "P6_3/mmc", "share_of_atoms": 0.5, "formation_energy_eV_per_atom": -1.615, "structure_is_by_analogy": true}, {"formula": "Sc5Te6", "space_group": "P-3m1", "share_of_atoms": 0.229, "formation_energy_eV_per_atom": -1.433, "structure_is_by_analogy": true}, {"formula": "ScSi", "space_group": "Cmcm", "share_of_atoms": 0.188, "formation_energy_eV_per_atom": -0.87, "structure_is_from": "the Materials Project"}, {"formula": "Sc5Si3", "space_group": "P6_3/mcm", "share_of_atoms": 0.083, "formation_energy_eV_per_atom": -0.81, "structure_is_from": "the Materials Project"}], "energy_above_that_mixture_meV_per_atom": 31}, "notes_on_the_results": {"notes": ["Through its 2 P and 3 Te, Sc1 shares edges with 8 Sc, and corners with 9 Sc (Sc–P/Te–Sc 83 to 180°). Through its 1 P and 3 Te, Sc2 shares edges with 5 Sc, and corners with 10 Sc (Sc–P/Te–Sc 83 to 180°). That count leaves out Si.", "No lower state came from starting with parallel spins."]}, "run_times": {"relaxation_and_ground_state": ["The learned potential PET-MAD, first guess at the structure, which DFT may not use (8 atoms): 12 s on 4 vCPUs (AMD EPYC).", "r²SCAN single point, 4 runs (8 atoms): from 13 s (200 k-points, light settings) to 22 s (200 k-points, spin-polarised, light settings) on 4 vCPUs, summing to 66 s.", "r²SCAN single point (8 atoms, 480 k-points): 10 s on 16 vCPUs (AMD EPYC).", "r²SCAN relaxation (8 atoms, 240 k-points, 5 steps): 10 s on 16 vCPUs (AMD EPYC).", "r²SCAN single point with band energies (8 atoms, 250 k-points, bands at 354 k-points): 12 s on 16 vCPUs (AMD EPYC).", "r²SCAN single point with density of states (8 atoms, 96 k-points, 768-point k-mesh for the density of states): 10 s on 16 vCPUs (AMD EPYC).", "r²SCAN+SOC single point with density of states (8 atoms, 96 k-points, 768-point k-mesh for the density of states): 31 s on 16 vCPUs (AMD EPYC).", "Together these used 25 vCPU-minutes."]}}